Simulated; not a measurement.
{"formula": "InGeTe3", "space_group": "P-31m", "property": "electric field gradients and quadrupole couplings", "method": {"name": "r²SCAN+rVV10", "program": "dft", "known_error": "In our tests on 74 crystals, 83 quadrupole couplings of various elements lay typically 10% from the measured ones, and within 25% four times in five, though small ones can be far off."}, "notes": ["The gradients are for atoms at rest. Vzz is the tensor's principal value of largest size. A coupling is the size of eQVzz/h, for the isotope's tabulated quadrupole moment Q (Stone, IAEA, INDC(NDS)-0833, 2021).", "Spin–orbit coupling is left out, which can move the gradients at and beside In and Te. In our tests it moved some heavy elements' by next to nothing, and Bi's in Bi₂Se₃ by over half.", "The remaining notes are on the crystal's structure and ground state.", "Without spin–orbit coupling, a narrow gap in r²SCAN+rVV10 of a compound of Sb, Te, Hg or Tl can be too wide as well as too narrow.", "With spin–orbit coupling a gap in r²SCAN+rVV10 is usually too narrow, so it needn't be nearer the real one than the gap without."], "values": {"sites": {"In": {"Vzz_1e21_V_per_m2": -1.14, "asymmetry": 0.0, "Vzz_axis": "along c", "isotope": "115In", "quadrupole_coupling_size_MHz": 21.3, "highest_NQR_line_MHz": 3.55}, "Ge": {"Vzz_1e21_V_per_m2": -4.78, "asymmetry": 0.0, "isotope": "73Ge", "quadrupole_coupling_size_MHz": 22.7, "highest_NQR_line_MHz": 3.78}, "Te": {"Vzz_1e21_V_per_m2": 37.5, "asymmetry": 0.05}}}, "structure": {"cell": {"a": 7.145, "c": 7.215}, "sites": [["In", "2c", "1/3", "2/3", 0], ["Ge", "2e", 0, 0, 0.1667], ["Te", "6k", 0.3468, 0, 0.2639]], "relaxed_in": "r²SCAN+rVV10", "starting_structure": "a calculated one, made by putting other elements into a structure from the Materials Project or the Crystallography Open Database and relaxing it with the learned potential PET-OMat"}, "ground_state": {"method": "r²SCAN+rVV10", "program": "dft", "energy_above_hull_meV_per_atom": 0, "magnetic_order": "none"}, "notes_on_the_results": {"notes": ["By Löwdin's projections, In's p orbital along the axis of Vzz holds 0.61 electrons, and the two across it 0.59 each on average. These counts move charge from anions to cations, so they compare only between sites with like neighbours, and to about 0.03 electron. So small an imbalance says little about the gradient."]}, "run_times": {"this_property": ["r²SCAN+rVV10 single point with electric field gradients (10 atoms, 150 k-points): 28 s on 4 vCPUs (Intel Xeon).", "r²SCAN+rVV10 single point (10 atoms, 150 k-points): 43 s on 4 vCPUs (Intel Xeon).", "Together these used 4.7 vCPU-minutes."]}}